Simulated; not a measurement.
{"formula": "NiBO3", "space_group": "R-3c", "property": "phonon spectrum", "method": {"name": "harmonic phonons by finite displacements in r²SCAN+U", "program": "Our DFT code for the forces and phonopy 4.13 for the interpolation, with our own scripts for the force constants and sums", "known_error": "In our tests of r²SCAN, 11 of 136 crystals with a measured structure had an imaginary mode, and in 7 crystals whose lowest mode was at 20i to 73i cm⁻¹, VASP's lay within 9 cm⁻¹ of it."}, "notes": ["The force constants are from frozen waves at 4 distinct wavevectors, on a superlattice that is at least 9 Å across.", "The electrons are smeared by 0.15 eV, which weakens any anomaly that comes from the Fermi surface.", "The zone's boundary is listed only where a wave doubles the cell.", "r²SCAN can invent an imaginary mode in a magnetic metal: in our test it gave a stable ferromagnet (hcp Co) a large one, in two programs.", "The k-points can move a metal's low modes far: in our tests a denser mesh raised one by half in one metal, and made a large imaginary one real in another.", "The spectrum is that of this magnetic state, and weak moments that the real metal lacks could hide an instability.", "The dispersion's lines are in the reciprocal axes of the conventional cell, and run from Γ up to the wave that doubles the primitive cell. A point with * is interpolated, which is least sure for the lowest branches, and can make a real mode imaginary. On a superlattice under 10 Å across, a low mode with * can be off by half or more, as one was in our test of HfVGe.", "A negative frequency is an imaginary one.", "Wavevectors q are in the reciprocal axes of the conventional cell.", "The remaining notes are on the crystal's structure and ground state.", "r²SCAN+U can choose the wrong magnetic order, or give one to a crystal that really has none."], "caution": "Some of these results are doubtful; see the notes after them.", "structure": {"cell": {"a": 4.531, "c": 14.175}, "sites": [["Ni", "6b", 0, 0, 0], ["B", "6a", 0, 0, 0.25], ["O", "18e", 0.3028, 0, 0.25]], "relaxed_in": "r²SCAN+U (U = 2.4 eV on Ni)", "starting_structure": "a calculated one from the Open Quantum Materials Database"}, "values": {"has_imaginary_modes": true, "most_imaginary_frequency_cm-1": -270, "most_imaginary_at": "Γ", "highest_frequency_cm-1": 1226, "optical_frequencies_at_gamma_cm-1": [-270, 231, 231, 262, 262, 299, 299, 300, 301, 332, 332, 393, 436, 436, 456, 602, 602, 657, 657, 684, 700, 897, 932, 1209, 1209, 1210, 1210], "frequencies_at_zone_boundary_cm-1": {"q = (0, 0, 3/2)": [134, 134, 134, 134, 199, 199, 307, 307, 307, 307, 315, 315, 402, 402, 402, 402, 403, 403, 631, 631, 631, 631, 696, 696, 915, 915, 1211, 1211, 1211, 1211], "q = (0, 1/2, 1)": [139, 188, 190, 195, 212, 231, 234, 263, 297, 304, 305, 319, 324, 355, 381, 416, 431, 456, 565, 609, 631, 653, 680, 705, 913, 927, 1203, 1209, 1221, 1221], "q = (1/2, 0, 1/2)": [165, 165, 201, 201, 252, 252, 268, 268, 324, 324, 342, 342, 351, 351, 377, 377, 408, 408, 604, 604, 636, 636, 694, 694, 920, 920, 1205, 1205, 1225, 1225]}, "dispersion_cm-1": {"(ζ, 0, 0)": {"ζ = 0": [-270, 0, 0, 0, 231, 231, 262, 262, 299, 299, 300, 301, 332, 332, 393, 436, 436, 456, 602, 602, 657, 657, 684, 700, 897, 932, 1209, 1209, 1210, 1210], "ζ = 3/4*": [116, 147, 183, 204, 213, 236, 245, 280, 282, 310, 319, 331, 362, 369, 371, 398, 421, 440, 590, 624, 637, 647, 692, 698, 912, 924, 1206, 1209, 1217, 1219], "ζ = 3/2": [139, 188, 190, 195, 212, 231, 234, 263, 297, 304, 305, 319, 324, 355, 381, 416, 431, 456, 565, 609, 631, 653, 680, 705, 913, 927, 1203, 1209, 1221, 1221]}, "(ζ, ζ, 0)": {"ζ = 0": [-270, 0, 0, 0, 231, 231, 262, 262, 299, 299, 300, 301, 332, 332, 393, 436, 436, 456, 602, 602, 657, 657, 684, 700, 897, 932, 1209, 1209, 1210, 1210], "ζ = 1/3*": [159, 184, 196, 201, 217, 256, 258, 269, 293, 324, 335, 344, 344, 356, 378, 383, 409, 420, 608, 610, 626, 630, 693, 694, 920, 920, 1204, 1205, 1224, 1226], "ζ = 1/2": [139, 188, 190, 195, 212, 231, 234, 263, 297, 304, 305, 319, 324, 355, 381, 416, 431, 456, 565, 609, 631, 653, 680, 705, 913, 927, 1203, 1209, 1221, 1221]}, "(0, 0, ζ)": {"ζ = 0": [-270, 0, 0, 0, 231, 231, 262, 262, 299, 299, 300, 301, 332, 332, 393, 436, 436, 456, 602, 602, 657, 657, 684, 700, 897, 932, 1209, 1209, 1210, 1210], "ζ = 3/4*": [-112, 68, 68, 125, 192, 192, 278, 278, 293, 311, 320, 320, 352, 352, 386, 429, 429, 449, 610, 610, 651, 651, 688, 701, 902, 927, 1210, 1210, 1211, 1211], "ζ = 3/2": [134, 134, 134, 134, 199, 199, 307, 307, 307, 307, 315, 315, 402, 402, 402, 402, 403, 403, 631, 631, 631, 631, 696, 696, 915, 915, 1211, 1211, 1211, 1211]}}, "density_of_states": {"bin_width_cm-1": 100, "percent_of_modes": [1, 10, 19, 22, 8, 2, 17, 2, 0, 7, 0, 0, 13], "percent_imaginary": 0.4}, "mean_frequency_cm-1": null, "zero_point_energy_meV_per_atom": null, "vibrational_entropy_J_per_K_mol_atoms": null, "isochoric_heat_capacity_J_per_K_mol_atoms": null}, "ground_state": {"method": "r²SCAN+U", "program": "our DFT code", "energy_above_hull_meV_per_atom": 80, "magnetic_order": "ferromagnetic"}, "notes_on_the_results": {"notes": ["The imaginary modes weren't calculated again with more k-points, although too few can make one where the bands are steep.", "There are imaginary modes at 1 of the 4 wavevectors that were calculated. The lowest calculated mode is 270i cm⁻¹ at Γ. It has 75% of its kinetic energy on O and 25% on B. B moves furthest. So the crystal, as calculated, would distort at 0 K.", "The sums over the modes don't count as values, since they need every mode to be real. With every imaginary mode, which is 0.4% of all, taken as a real one of the same size, the sums over the zone give a mean frequency of 526 cm⁻¹, a zero-point energy of 97.9 meV per atom, and at 298 K an entropy of 13.3 and a heat capacity of 15.7 J/(K·mol of atoms). The lowest gap in the spectrum runs from 456 to 565 cm⁻¹.", "It's calculated as a metal, without LO–TO splitting, so if the real crystal has a gap, the top of each band of modes may be too low.", "The forces are those of its calculated ferromagnetic order at 0 K.", "The remaining notes are on the crystal's structure and ground state.", "The crystal comes out as a metal with its U, which suits insulators: a U favours moments, and an order of charges or orbitals that would open a gap can be missed."]}, "run_times": {"this_property": ["Our DFT code, r²SCAN+U single point (10 atoms, 800 k-points, spin-polarised): 19 s on 4 vCPUs (AMD EPYC).", "Our DFT code, r²SCAN+U single point, 29 runs (spin-polarised): from 24 s (10 atoms, 800 k-points) to 67 s (20 atoms, 400 k-points) on 16 vCPUs, summing to 24 min.", "phonopy, phonon spectrum and thermal properties from given force constants (10 atoms): 2 s on 4 vCPUs (Intel Xeon).", "phonopy, phonon density of states from given force constants (10 atoms): 1 s on 4 vCPUs (Intel Xeon).", "phonopy, phonon dispersion from given force constants (10 atoms): 1 s on 4 vCPUs (Intel Xeon).", "Together these used 6.4 vCPU-hours."]}}